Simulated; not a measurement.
{"formula": "Fe2(SO4)3", "space_group": "R-3", "property": "surface energy and band edges", "of": {"face": "(0 0 0 1)", "termination": "Fe, with 3 O at 0.43 Å beneath it as cut"}, "method": {"name": "r²SCAN+U (U = 2.5 eV on Fe) on a slab, with HSE06 for the band edges that are marked so", "program": "dft", "known_error": "Magnets with a gap are untested, and on ten faces of other crystals ionisation energies were on average 0.8 eV too low in r²SCAN and 0.4 eV off in HSE06, and up to 1.7 and 1.1 too low. No slab in those tests had a U."}, "notes": ["The slab was started in the crystal's magnetic order, and no other was tried at the face.", "The band edges are the crystal's own, and leave out the face's states in the gap.", "The moments are sizes, for each element's outermost atoms, however deep those lie. Each is within a sphere whose radius is about 0.4 of its atom's shortest bond, so a change in that bond at the face changes the value by that alone.", "The cut breaks 10.2 Fe–O (2.01 Å) bonds per nm², for the two new faces together.", "With a U, the d or f electrons at a face may have several states, and no other was sought.", "The slab is bare and stoichiometric. A learned potential (PET-OMat) chose its cut and starting positions, from which r²SCAN+U relaxed it, with its middle held. A reconstruction may have been missed.", "The remaining notes are on the crystal's structure and ground state.", "In our tests on oxides, the gap in r²SCAN with a U missed measured ones by 0.5 eV on average, and was about as often too wide as too narrow.", "r²SCAN+U can choose the wrong magnetic order, or give one to a crystal that really has none."], "structure": {"cell": {"a": 8.248, "c": 22.404}, "sites": [["Fe", "6c", 0, 0, 0.1443], ["Fe", "6c", 0, 0, 0.3498], ["S", "18f", 0.0027, 0.2904, 0.7493], ["O", "18f", 0.0113, 0.8051, 0.1939], ["O", "18f", 0.0335, 0.2069, 0.0899], ["O", "18f", 0.083, 0.2258, 0.7023], ["O", "18f", 0.0829, 0.2294, 0.3995]], "relaxed_in": "r²SCAN+U (U = 2.5 eV on Fe)", "starting_structure": "a measured one from the Crystallography Open Database", "slab": {"atoms": 102, "thickness_A": 22.4, "surface_cell": {"a": 8.25, "b": 8.25, "gamma": 120.0}}}, "values": {"surface_energy_J_per_m2": 0.86, "ionisation_energy_eV": 8.27, "electron_affinity_eV": 5.69, "ionisation_energy_hse06_eV": 9.15, "electron_affinity_hse06_eV": 5.43, "gap_at_face_eV": 1.78, "filled_surface_states_above_valence_top_eV": 0.19, "empty_surface_states_below_conduction_bottom_eV": 0.61, "tensile_surface_stress_averaged_over_directions_N_per_m": -0.6, "outer_atoms_move_out_from_slab_middle_A": {"Fe": -0.85}, "moment_within_spheres_of_topmost_atoms_μB": {"Fe": 3.65}, "their_moment_within_spheres_in_the_crystal_μB": {"Fe": 4.07}}, "ground_state": {"method": "r²SCAN+U", "program": "dft", "energy_above_hull_meV_per_atom": 0, "magnetic_order": "ferrimagnetic"}, "notes_on_the_results": {"notes": ["Another cut of this face gives 0.8 J/m².", "The remaining notes are on the crystal's structure and ground state.", "Its opposed Fe moments are equal, as in an antiferromagnet, and it counts as ferrimagnetic only because no symmetry relates their sites."]}, "run_times": {"this_property": ["The learned potential PET-OMat, first guess at the structure, which DFT may not use (34 atoms): 17 s on 4 vCPUs (AMD EPYC).", "The learned potential PET-OMat, screening and relaxations of candidate slabs, 5 runs: from 9 s (at most 96 atoms) to 24 min (at most 200 atoms, 11 faces) on 16 vCPUs, summing to 36 min.", "r²SCAN+U relaxation in a fixed cell, 8 runs (4 k-points, spin-polarised, cell with vacuum): from 44 s (68 atoms, 8 steps) to 6.4 min (170 atoms, 7 steps) on 16 vCPUs (AMD EPYC), summing to 16 min.", "r²SCAN+U single point, 14 runs (spin-polarised): from 15 s (34 atoms, 36 k-points) to 1.8 min (170 atoms, 6 k-points, cell with vacuum) on 16 vCPUs (AMD EPYC), summing to 9.8 min.", "r²SCAN+U single point with band energies, 3 runs (102 atoms, 9 k-points, spin-polarised, cell with vacuum): from 80 s (bands at 8 k-points) to 3.2 min (bands at 20 k-points) on 16 vCPUs (AMD EPYC), summing to 6.0 min.", "r²SCAN+U single point with band energies (34 atoms, 16 k-points, bands at 1 k-point, spin-polarised): 17 s on 4 vCPUs (AMD EPYC).", "HSE06 single point with band energies (34 atoms, 16 k-points, bands at 4 k-points, spin-polarised): 78 s on 16 vCPUs (AMD EPYC).", "HSE06 single point, 4 runs (spin-polarised, cell with vacuum): from 2.5 min (68 atoms, 4 k-points) to 3.4 min (102 atoms, 2 k-points) on 16 vCPUs (AMD EPYC), summing to 11 min.", "r²SCAN+U single point with band energies (170 atoms, 6 k-points, bands at 17 k-points, spin-polarised, cell with vacuum): 8.4 min on 16 vCPUs (AMD EPYC).", "r²SCAN+U single point (102 atoms, 2 k-points, spin-polarised, cell with vacuum): 34 s on 16 vCPUs (AMD EPYC).", "Together these used 24 vCPU-hours.", "These runs were for 4 cuts of its faces together."]}}